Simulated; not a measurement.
{"formula": "TiCr2", "space_group": "Fd-3m", "property": "surface energy and work function", "of": {"face": "(3 1 1)", "termination": "half a plane of Cr, with Ti at 0.77 Å beneath it as cut"}, "method": {"name": "r²SCAN on a slab", "program": "dft", "known_error": "In our r²SCAN tests, work functions were 0.2 eV too low on average and up to 0.7 (37 faces of 16 crystals), and five elements' mean surface energies within 21% of measurement; compounds' are untested."}, "notes": ["The slab has no spin, so any moment that Cr would take up at the face is left out.", "The surface stress is rough: in our test on one face of a metal, it went from 0.8 to 1.9 N/m with the mesh and the thickness.", "The cut leaves half of one plane on each side, and a face that ends in a whole plane can have very different values.", "The cut breaks 38.9 Ti–Cr (2.83 Å), 18.1 Cr–Cr (2.41 Å) and 7.8 Ti–Ti (2.95 Å) bonds per nm², for the two new faces together.", "The slab is bare and stoichiometric. A learned potential (PET-OMat) chose its cut and starting positions, from which r²SCAN relaxed it. A reconstruction may have been missed, and no other thickness was tried.", "The remaining notes are on the crystal's structure and ground state.", "r²SCAN puts the magnetic metals Cr, Fe and Co too low in energy beside many of their compounds, so one that has been made can seem unstable, most of all where that element is among its competing phases."], "structure": {"origin_choice": 2, "cell": {"a": 6.823}, "sites": [["Ti", "8a", 0.125, 0.125, 0.125], ["Cr", "16d", 0.5, 0.5, 0.5]], "relaxed_in": "r²SCAN", "starting_structure": "a calculated one from the Materials Project", "slab": {"atoms": 60, "thickness_A": 10.3, "surface_cell": {"a": 8.36, "b": 9.65, "gamma": 73.2}}}, "values": {"surface_energy_J_per_m2": 3.21, "work_function_eV": 4.05, "tensile_surface_stress_averaged_over_directions_N_per_m": 2.5, "outer_atoms_move_out_from_slab_middle_A": {"Cr": -0.21}}, "ground_state": {"method": "r²SCAN", "program": "dft", "energy_above_hull_meV_per_atom": 82, "magnetic_order": "none"}, "notes_on_the_results": {"notes": ["Another cut of this face gives 3.22 J/m², as the mean of its two sides."]}, "run_times": {"this_property": ["The learned potential PET-OMat, first guess at the structure, which DFT may not use (6 atoms): 10 s on 4 vCPUs (Intel Xeon).", "The learned potential PET-OMat, screening and relaxations of candidate slabs, 3 runs (at most 112 atoms): from 44 s (1 face) to 4.2 min (7 faces) on 16 vCPUs (AMD EPYC), summing to 5.8 min.", "r²SCAN relaxation in a fixed cell, 6 runs (cell with vacuum): from 88 s (24 atoms, 64 k-points, 7 steps) to 39 min (60 atoms, 20 k-points, 12 steps) on 16 vCPUs (AMD EPYC), summing to 74 min.", "r²SCAN single point, 9 runs: from 45 s (24 atoms, 144 k-points, cell with vacuum) to 5.2 min (60 atoms, 72 k-points, cell with vacuum) on 16 vCPUs, summing to 22 min.", "r²SCAN single point, 3 runs (6 atoms): from 30 s (2,448 k-points) to 92 s (2,688 k-points) on 4 vCPUs (AMD EPYC), summing to 2.5 min.", "Together these used 27 vCPU-hours.", "These runs were for 6 cuts of its faces together."]}}